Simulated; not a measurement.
{"formula": "LuNi0.5Co0.5O3", "space_group": "Pnma", "property": "random alloy", "of": {"alloy": "LuNi1-xCoxO3", "x": 0.5}, "method": {"name": "r²SCAN+U (U = 2.3 eV on Co and 2.4 eV on Ni) on a special quasirandom cell of 80 atoms, at 0 K and without the entropy of mixing; the gap is HSE06's without spin–orbit coupling, from that cell's highest filled level to its lowest empty one", "program": "The DFT code, and icet 4.0 for the arrangement", "known_error": "In our tests on 44 magnetic insulators of 3d metals, HSE06 missed the measured gap, mostly an edge of absorption, by 0.7 eV on average, and was usually too wide."}, "notes": ["The gap is that of one small arrangement, whose outermost levels may lie on a few atoms, so it can differ in a larger cell.", "HSE06 can hold up the moments of an open d shell, and open a false gap in a compound that is really a metal, or make a real gap far too wide.", "r²SCAN+U can choose the wrong magnetic order for an end member, or give one to a crystal that really has none.", "The distances are means over each shared site's 6 nearest atoms.", "The formation energy is relative to hcp Lu (ferromagnetic in r²SCAN, unlike the real metal; the moments lower that metal by about 25 meV per Lu atom), Co's fitted energy, Ni's fitted energy and O₂'s fitted energy."], "caution": "Some of these results are doubtful; see the notes after them.", "values": {"band_gap_eV": 1.21, "mixing_energy_meV_per_atom": 5.5, "interaction_parameter_eV_per_shared_site": 0.111, "formation_energy_eV_per_atom": -2.519, "net_spin_moment_μB_per_atom": 0.1, "mean_sizes_of_spin_moments_in_atomic_spheres_μB": {"Ni": 1.11}, "density_g_per_cm3": 9.2, "volume_Å3_per_atom": 10.17, "volume_above_vegards_law_percent": 0.6, "mean_nearest_neighbour_distances_Å": {"Ni–O": 1.96, "Co–O": 1.94}}, "structure": {"cell": {"a": 5.51, "b": 7.258, "c": 5.088}, "sites": [["Lu", "4c", 0.0806, 0.25, 0.4772], [{"Ni": 0.5, "Co": 0.5}, "4a", 0, 0, 0], ["O", "4c", 0.4646, 0.25, 0.6128], ["O", "8d", 0.1901, 0.5545, 0.692]], "relaxed_in": "r²SCAN+U", "starting_structure": "one between the relaxed LuNiO3 and LuCoO3, both begun in the structure of LuNiO3, which is a measured one from the Crystallography Open Database"}, "ground_state": {"method": "r²SCAN+U", "program": "dft", "energy_above_hull_meV_per_atom": 15}, "notes_on_the_results": {"notes": ["Those differ slightly, which adds to the error of any difference between the runs, and can by itself fail a check.", "Among measured and predicted phases the hull is of LuNiO3 (P2_1/c), Co3O4 (Fd-3m), Lu2O3 (Ia-3) and Lu2O2(O2) (C2/m), and lies 9 meV per atom below the end members in this structure, from which the mixing energy is taken.", "The cell's spins were started in the ferromagnetic order that was found for LuNiO3, with its ions' orbitals filled as in the end members. No other start was tried, so a lower state may exist, and a real alloy's spins may be disordered. The mixing energy is taken from each end member's own lowest state, which for LuCoO3 has no moments.", "The structure is the supercell's average, in LuNiO3's symmetry, and the atoms lie up to 0.06 Å from its sites. A learned potential took the relaxation's first steps, and DFT finished it.", "Another structure of this formula, one built by analogy with a form of Sm₂NiCoO₆, in space group P2_1/c, lies 9 meV per atom below the crystal. That structure has a formation energy of −2.528 eV per atom and 10.3 Å³ per atom, and is listed with 20 atoms in its primitive cell. On its own mesh of k-points, that structure's gap is 1.0 eV in r²SCAN+U (a full calculation may find another magnetic order, and a gap that differs by about 1 eV)."]}, "run_times": {"this_property": ["r²SCAN+U single point, 21 runs (20 atoms): from 13 s (24 k-points, spin-polarised, light settings) to 46 s (48 k-points, spin-polarised) on 4 vCPUs (AMD EPYC), summing to 10 min.", "r²SCAN+U single point, 22 runs (spin-polarised): from 13 s (20 atoms, 96 k-points, light settings) to 87 s (40 atoms, 96 k-points) on 16 vCPUs (AMD EPYC), summing to 14 min.", "r²SCAN+U search for the lowest filling of the orbitals, 9 runs (20 atoms, spin-polarised, light settings): from 22 s (12 k-points) to 17 min (18 k-points) on 4 vCPUs (AMD EPYC), summing to 67 min.", "r²SCAN+U relaxation, 8 runs (spin-polarised): from 15 s (20 atoms, 54 k-points, 6 steps) to 3.6 min (40 atoms, 48 k-points, 12 steps) on 16 vCPUs (AMD EPYC), summing to 9.7 min.", "r²SCAN+U single point, 6 runs (spin-polarised, light settings): from 31 s (20 atoms, 96 k-points) to 2.2 min (40 atoms, 48 k-points) on 16 vCPUs (AMD EPYC), summing to 7.6 min.", "r²SCAN+U single point, 4 runs (20 atoms, 54 k-points, spin-polarised): 75 s to 2.4 min each on 4 vCPUs (AMD EPYC), summing to 7.0 min.", "r²SCAN+U single point with band energies, 3 runs (20 atoms, 192 k-points, spin-polarised): from 26 s (bands at 15 k-points) to 43 s (bands at 201 k-points) on 16 vCPUs (AMD EPYC), summing to 1.8 min.", "The learned potential PET-OMat, first guess at the structure, which DFT may not use (20 atoms): 19 s on 4 vCPUs (Intel Xeon).", "r²SCAN+U single point, 21 runs (20 atoms): from 9 s (54 k-points, light settings) to 1.8 min (54 k-points, spin-polarised) on 4 vCPUs (AMD EPYC), summing to 17 min.", "r²SCAN+U single point, 26 runs (spin-polarised): from 12 s (20 atoms, 144 k-points, light settings) to 14 min (80 atoms, 48 k-points) on 16 vCPUs (AMD EPYC), summing to 30 min.", "r²SCAN+U relaxation, 12 runs: from 15 s (20 atoms, 48 k-points, 7 steps) to 25 min (80 atoms, 3×3×3 k-mesh, spin-polarised, 6 steps) on 16 vCPUs (AMD EPYC), summing to 53 min.", "r²SCAN+U single point with band energies, 5 runs: from 15 s (20 atoms, 200 k-points, bands at 81 k-points) to 21 min (80 atoms, 48 k-points, bands at 62 k-points, spin-polarised) on 16 vCPUs (AMD EPYC), summing to 60 min.", "r²SCAN+U single point with band energies (20 atoms, 200 k-points, bands at 7 k-points): 26 s on 4 vCPUs (AMD EPYC).", "The learned potential PET-OMat, relaxations of the shaken end members, with the choice of their supercell (80 atoms): 34 s on 4 vCPUs (AMD EPYC).", "icet and the learned potential PET-OMat, search for a special quasirandom structure, and its relaxation to start DFT from (80 atoms): 37 s on 4 vCPUs (AMD EPYC).", "r²SCAN+U relaxation, unconverged, 2 runs (80 atoms, 3×3×3 k-mesh, spin-polarised, 6 steps): 38 to 40 min each on 16 vCPUs (AMD EPYC).", "HSE06 single point with band energies (80 atoms, 8 k-points, bands at 1 k-point, spin-polarised): 16 min on 32 vCPUs (Intel Xeon).", "Together these used 83 vCPU-hours.", "Its runs, timed or not, include those on its pure end members."]}}